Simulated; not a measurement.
{"formula": "SnWO4", "space_group": "Pnna", "property": "surface energy and band edges", "of": {"face": "(0 1 0)", "termination": "half a plane of Sn, with O at 1.23 Å beneath it as cut"}, "method": {"name": "r²SCAN on a slab, with HSE06 for the band edges that are marked so", "program": "dft", "known_error": "In our tests on ten faces, ionisation energies were on average 0.4 eV off in HSE06 and 0.8 in r²SCAN, and up to 1.1 and 1.7 too low (MgO), and seven faces' affinities 0.3 and 0.4 eV off on average, and up to 0.9 and 1.2; the surface energy is untested."}, "notes": ["The cut leaves half of one plane on each side, and a face that ends in a whole plane can have very different values.", "The slab is bare and stoichiometric. A learned potential (PET-OMat) chose its cut and starting positions, from which r²SCAN relaxed it, with its middle held. A reconstruction may have been missed.", "The values leave out spin–orbit coupling.", "The remaining notes are on the crystal's structure and ground state.", "The gap in r²SCAN is typically 20 to 30% too narrow, by our tests."], "structure": {"cell": {"a": 5.629, "b": 11.713, "c": 5.017}, "sites": [["Sn", "4c", 0.25, 0, 0.2132], ["W", "4d", 0.6616, 0.25, 0.25], ["O", "8e", 0.0965, 0.1049, 0.8988], ["O", "8e", 0.1311, 0.7036, 0.999]], "relaxed_in": "r²SCAN", "starting_structure": "a measured one from the Crystallography Open Database", "slab": {"atoms": 48, "thickness_A": 23.4, "surface_cell": {"a": 5.02, "b": 5.63, "gamma": 90.0}}}, "values": {"surface_energy_J_per_m2": 0.34, "ionisation_energy_eV": 5.2, "electron_affinity_eV": 3.66, "ionisation_energy_hse06_eV": 5.47, "electron_affinity_hse06_eV": 3.36, "gap_at_face_eV": 1.54, "tensile_surface_stress_averaged_over_directions_N_per_m": 0.0, "outer_atoms_move_out_from_slab_middle_A": {"Sn": -0.46}}, "ground_state": {"method": "r²SCAN", "program": "dft", "energy_above_hull_meV_per_atom": 2, "magnetic_order": "none"}, "notes_on_the_results": {"notes": ["The cut breaks 14.2 Sn–O (2.18 to 2.37 Å) bonds per nm², besides 7.1 Sn–O (2.87 Å) contacts, for the two new faces together."]}, "run_times": {"this_property": ["The learned potential PET-OMat, first guess at the structure, which DFT may not use (24 atoms): 13 s on 4 vCPUs (AMD EPYC).", "The learned potential PET-OMat, screening and relaxations of candidate slabs, 3 runs (at most 128 atoms): from 3.7 min (1 face) to 9.8 min (13 faces) on 16 vCPUs, summing to 17 min.", "r²SCAN relaxation in a fixed cell, 6 runs (cell with vacuum): from 51 s (24 atoms, 12 k-points, 7 steps) to 14 min (72 atoms, 8 k-points, 11 steps) on 16 vCPUs, summing to 35 min.", "r²SCAN single point, 8 runs (cell with vacuum): from 9 s (24 atoms, 16 k-points) to 2.0 min (96 atoms, 8 k-points) on 16 vCPUs, summing to 6.8 min.", "r²SCAN single point, 4 runs (24 atoms): from 9 s (48 k-points) to 13 s (40 k-points) on 4 vCPUs (AMD EPYC), summing to 45 s.", "r²SCAN single point with band energies, 3 runs (cell with vacuum): from 51 s (48 atoms, 16 k-points, bands at 38 k-points) to 3.7 min (96 atoms, 8 k-points, bands at 22 k-points) on 16 vCPUs (AMD EPYC), summing to 7.5 min.", "r²SCAN single point with band energies, 2 runs (24 atoms, 24 k-points, bands at 1 k-point): 11 s each on 4 vCPUs (AMD EPYC).", "HSE06 single point with band energies (24 atoms, 24 k-points, bands at 3 k-points): 89 s on 16 vCPUs (AMD EPYC).", "HSE06 single point, 3 runs (cell with vacuum): from 1.8 min (24 atoms, 9 k-points) to 31 min (72 atoms, 3 k-points) on 16 vCPUs (AMD EPYC), summing to 44 min.", "Together these used 30 vCPU-hours.", "These runs were for 3 cuts of its faces together."]}}